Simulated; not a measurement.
{"reaction": "Sc(OEt)3 → Sc(OH)(OEt)2 + C2H4", "what": "Loss of an alkene from OEt in triethoxoscandium, in the gas", "ligands": {"OEt": "ethoxo", "OH": "hydroxo"}, "about": "Each species is calculated as one uncharged molecule in vacuum, in its lowest form found, whatever its form in a real solid, liquid or vapour. Molecules are chosen to fill series, and some have never been made.", "series": ["Loss of an alkene from OEt in M(OEt)3, in the gas", "Loss of an alkene from X in ScX3, in the gas"], "method": {"program": "The DFT code, in Gaussian basis sets, with all electrons and scalar relativity (X2C).", "structures": "Shapes, conformers and spins were searched with the learned potential OrbMol-v2. The lowest few of each spin were then relaxed in PBE0-D3(BJ), which also gave the harmonic vibrations. That used x2c-TZVPPall on C and H, and the energies' basis on other atoms.", "energies": "Single points on those structures, each with a search for lower electronic states, in x2c-TZVPPall (quadruple zeta from K on) with added diffuse functions, and with no counterpoise correction. Open shells are unrestricted, and so is a singlet where that lowers it. Each species has the spin that is lowest in ωB97M-V, which is the main method. ωB97M(2) is a double hybrid.", "CCSD(T)": "On restricted Hartree–Fock orbitals, in x2c-TZVPPall, plus MP2's change on going to x2c-QZVPPall with added diffuse functions. Hf to Hg instead have cc-pwCVTZ-PP and cc-pwCVQZ-PP, with core potentials. The valence is correlated, with any shells just under it, and the rest is frozen. It isn't extrapolated to a complete basis.", "thermal_terms": "An ideal gas at 1 bar, of rigid rotors with PBE0-D3(BJ)'s unscaled harmonic vibrations. The entropy of modes under about 100 cm⁻¹ is damped by Grimme's formula. Only one conformer counts, so entropies and free energies of floppy molecules are rough. All the methods share these terms, and the spin–orbit shift.", "charges_and_bond_orders": "Intrinsic charges and spin populations come from the DFT code's own form of intrinsic atomic orbitals, and bond orders are Wiberg–Mayer indices in similar orbitals.", "spin_orbit_coupling": "Only degenerate radicals' first-order lowering is counted, from their PBE0 orbitals, or for a free atom from the DFT code's built-in PBE atom."}, "check_against_measurements": "This kind of step is unchecked, as the check had no such case. On 16 measured enthalpies of reductive elimination (of H2, CH4, SiH4 or a halogen, mostly from groups 13 and 14), ωB97M-V is off by a mean of 11 kJ/mol (3.7%), and passes the marks that were set beforehand.", "check_of_the_search": "Of 139 random reactions that were searched again, with 2.5 times the effort and other random starts, 0 of 263 species and 2 of 32 saddles came out over 4 kJ/mol lower. The largest fall in a barrier was 41 kJ/mol (13%). The reaction enthalpies moved by a mean of 0.1 kJ/mol (0.04%). That leaves out 1 whose repeat hadn't ended.", "products_less_reactants": {"enthalpy_at_298_K_kJ_per_mol": {"ωB97M-V": 58.7, "PBE0-D3(BJ)": 74.4, "r²SCAN-D4": 68.3, "ωB97M(2)": 61.5, "CCSD(T)": 56.5}, "agreement": "The 5 values agree on its sign. They span 18 kJ/mol, or 31% of ωB97M-V's.", "its_parts_kJ_per_mol": {"ωB97M-V electronic energy": 71.6, "spin–orbit shift": 0.0, "PBE0-D3(BJ) zero-point energy": -16.7, "heating to 298 K": 3.7}, "PBE0-D3(BJ)_entropy_at_298_K_J_per_mol_K": 155, "ωB97M-V_Gibbs_energy_at_1_bar_kJ_per_mol": {"298 K": 12, "500 K": -21, "700 K": -56}, "D3(BJ)_dispersion's_part_of_PBE0's_value_kJ_per_mol": 6.9}, "barrier": {"path": "One step, in the reactant's spin, in which a hydrogen moves from the alkyl group's second carbon to the ligand's donor atom, whose bond to that group breaks. No other mechanism was searched, and one may be faster.", "search": "It's the lowest found in 48 tries with the learned potential OrbMol-v2, refined in PBE0-D3(BJ). It was followed downhill to both sides in PBE0-D3(BJ) too.", "check_against_measurements": "This kind of step is unchecked, as the check had no such case. A check on 9 measured activation energies (of β-hydride elimination from alkyls of B, Al and Ga, and of the decay of SiH4, Si2H6 and GeH4) missed its marks, as only 5 gave a saddle in PBE0. With ωB97M-V added for such saddles, 9 of the same cases give one, and ωB97M-V is off by a mean of 10 kJ/mol (6.3%), and most on Si2H6, whose saddle lies under its products. Its changes between like molecules are 83% off, and too few are clear for a verdict.", "from_the_separate_reactants_to_the_saddle_without_tunnelling": {"enthalpy_at_298_K_kJ_per_mol": {"ωB97M-V": 276.7, "PBE0-D3(BJ)": 273.5, "r²SCAN-D4": 262.4, "ωB97M(2)": 279.0, "CCSD(T)": 282.2}, "agreement": "The 5 values agree on its sign. They span 20 kJ/mol, or 7% of ωB97M-V's.", "its_parts_kJ_per_mol": {"ωB97M-V electronic energy": 297.6, "spin–orbit shift": 0.0, "PBE0-D3(BJ) zero-point energy": -21.4, "heating to 298 K": 0.4}, "PBE0-D3(BJ)_entropy_at_298_K_J_per_mol_K": 0, "ωB97M-V_Gibbs_energy_at_1_bar_kJ_per_mol": {"298 K": 277, "500 K": 277, "700 K": 276}, "D3(BJ)_dispersion's_part_of_PBE0's_value_kJ_per_mol": 0.0}, "saddle_in_PBE0-D3(BJ)": {"imaginary_wavenumber_cm⁻¹": 1759, "breaking": [{"bond": "C–H", "length_Å": 1.522, "order": 0.34}, {"bond": "O–C", "length_Å": 1.725, "order": 0.58}], "forming": [{"bond": "O–H", "length_Å": 1.163, "order": 0.45}], "moving_hydrogen's_intrinsic_charge_e": 0.34, "centre's_intrinsic_charge_e": 1.44, "atoms_Å": "Sc 0.000 0.000 0.000; C -0.767 -0.110 3.999; C -0.130 -1.105 3.052; O -0.015 -0.585 1.768; H -0.842 -0.529 5.006; H -1.772 0.152 3.663; H -0.173 0.804 4.050; H 0.866 -1.380 3.422; H -0.725 -2.027 3.028; C 2.005 3.687 -0.976; C 1.820 2.996 0.257; O 0.921 1.669 -0.378; H 2.992 3.671 -1.422; H 1.208 2.413 -1.223; H 1.432 4.592 -1.141; H 1.112 3.378 0.987; H 2.654 2.468 0.708; C -0.354 -2.287 -3.322; C -1.397 -1.642 -2.433; O -0.809 -0.904 -1.411; H 0.274 -2.969 -2.745; H 0.286 -1.527 -3.773; H -0.830 -2.856 -4.124; H -2.047 -2.415 -2.004; H -2.037 -0.984 -3.034"}}, "rates": {"method": "Transition-state theory for this one path, with no tunnelling or recrossing. It's capped where the step or its reverse would outrun the collisions of hard spheres 5 Å across. It's the forward rate alone, in the high-pressure limit, so a small molecule at a reactor's pressure can be far slower, and a surface far faster. The rates aren't checked against measurements, and an error of 10 kJ/mol changes one 8-fold at 300 °C. The methods share their entropies, whose error can be tenfold too, and isn't in the spread.", "200 °C": {"log10_of_the_rate_per_s": {"ωB97M-V": -17.6, "PBE0-D3(BJ)": -17.2, "r²SCAN-D4": -16.0, "ωB97M(2)": -17.8, "CCSD(T)": -18.2}, "spread_across_methods_in_powers_of_ten": 2.2, "in_ωB97M-V": {"set_by": "the saddle", "ΔH_kJ_per_mol": 278, "log10_of_the_prefactor_of_exp(−ΔH/RT)_per_s": 13.1}}, "300 °C": {"log10_of_the_rate_per_s": {"ωB97M-V": -12.1, "PBE0-D3(BJ)": -11.8, "r²SCAN-D4": -10.8, "ωB97M(2)": -12.3, "CCSD(T)": -12.6}, "spread_across_methods_in_powers_of_ten": 1.8, "in_ωB97M-V": {"set_by": "the saddle", "ΔH_kJ_per_mol": 278, "log10_of_the_prefactor_of_exp(−ΔH/RT)_per_s": 13.2}}, "400 °C": {"log10_of_the_rate_per_s": {"ωB97M-V": -8.3, "PBE0-D3(BJ)": -8.1, "r²SCAN-D4": -7.2, "ωB97M(2)": -8.5, "CCSD(T)": -8.7}, "spread_across_methods_in_powers_of_ten": 1.5, "in_ωB97M-V": {"set_by": "the saddle", "ΔH_kJ_per_mol": 279, "log10_of_the_prefactor_of_exp(−ΔH/RT)_per_s": 13.3}}}, "species": [{"species": "Sc(OEt)3", "name": "triethoxoscandium", "formula": "C6H15O3Sc", "spin": "singlet", "starts_relaxed": {"by the learned potential": 48, "by DFT, until clearly higher": 3}, "in_PBE0-D3(BJ)": {"bonds_to_the_centre": [{"ligand": "OEt", "count": 3, "distances_Å": {"Sc–O": 1.873}, "bond_order": 0.89, "relaxed_force_constant_N_per_m": 343, "ligand's_intrinsic_charge_e": -0.47}], "angles_degrees": {"O–Sc–O": [120]}, "centre's_charge_e": {"intrinsic": 1.42, "Bader": 2.1}, "dipole_moment_D": 0.18, "highest_filled_level_eV": -7.16, "orbital_gap_eV": 5.85, "zero_point_energy_kJ_per_mol": 549.8, "entropy_at_298_K_J_per_mol_K": 547, "strongest_harmonic_infrared_bands_[cm⁻¹,km/mol]": [[589, 374], [938, 134], [1206, 1587], [2989, 310], [3122, 218]], "atoms_Å": "Sc 0.000 0.000 0.000; C 1.362 -1.566 3.470; C -0.042 -1.469 2.908; O -0.057 -0.845 1.670; H 1.356 -2.053 4.447; H 1.798 -0.571 3.583; H 2.003 -2.146 2.802; H -0.474 -2.476 2.823; H -0.677 -0.912 3.609; C 2.281 2.844 -1.710; C 1.504 2.858 -0.409; O 0.850 1.656 -0.188; H 2.782 3.800 -1.873; H 3.040 2.058 -1.694; H 1.612 2.655 -2.552; H 0.772 3.676 -0.430; H 2.186 3.069 0.426; C -0.832 -0.519 -3.886; C -1.251 -1.344 -2.687; O -0.752 -0.828 -1.501; H 0.256 -0.490 -3.970; H -1.193 0.507 -3.790; H -1.237 -0.941 -4.809; H -0.905 -2.379 -2.812; H -2.348 -1.388 -2.635"}}, {"species": "Sc(OH)(OEt)2", "name": "diethoxo(hydroxo)scandium", "formula": "C4H11O3Sc", "spin": "singlet", "starts_relaxed": {"by the learned potential": 40, "by DFT, until clearly higher": 3}, "in_PBE0-D3(BJ)": {"bonds_to_the_centre": [{"ligand": "OH", "count": 1, "distances_Å": {"Sc–O": 1.876}, "bond_order": 0.89, "relaxed_force_constant_N_per_m": 346, "ligand's_intrinsic_charge_e": -0.5}, {"ligand": "OEt", "count": 2, "distances_Å": {"Sc–O": 1.868}, "bond_order": 0.9, "relaxed_force_constant_N_per_m": 346, "ligand's_intrinsic_charge_e": -0.47}], "angles_degrees": {"O–Sc–O": [119, 120]}, "centre's_charge_e": {"intrinsic": 1.44, "Bader": 2.12}, "dipole_moment_D": 0.04, "highest_filled_level_eV": -7.28, "orbital_gap_eV": 5.96, "zero_point_energy_kJ_per_mol": 399.0, "entropy_at_298_K_J_per_mol_K": 484, "strongest_harmonic_infrared_bands_[cm⁻¹,km/mol]": [[591, 166], [710, 326], [1206, 773], [1239, 231], [2990, 205]], "atoms_Å": "Sc 0.000 0.000 0.000; O -0.476 -0.015 -1.815; H -0.717 -0.018 -2.734; C -2.482 -0.057 3.190; C -2.020 -1.168 2.269; O -1.158 -0.697 1.290; H -1.628 0.410 3.684; H -3.156 -0.445 3.957; H -3.014 0.712 2.625; H -2.892 -1.642 1.799; H -1.517 -1.945 2.859; C 2.553 2.449 1.948; C 2.812 1.310 0.983; O 1.630 0.734 0.541; H 3.493 2.887 2.292; H 1.999 2.093 2.820; H 1.965 3.233 1.466; H 3.389 1.679 0.124; H 3.430 0.548 1.475"}}, {"species": "C2H4", "name": "ethylene", "formula": "C2H4", "smiles": "C=C", "spin": "singlet"}], "run_times": ["search over shapes, conformers and spins, with the learned potential OrbMol-v2, 3 runs (6 to 25 atoms): 14 to 222 s each on 4 vCPUs (AMD EPYC).", "PBE0-D3(BJ) relaxations and vibrations, in the DFT code, 2 runs (19 to 25 atoms): 357 to 492 s each on 8 vCPUs (AMD EPYC).", "single points in four functionals, with PBE0's charges and bond orders, in the DFT code, 3 runs (19 to 25 atoms): 154 to 225 s each on 8 vCPUs (AMD EPYC).", "PBE0-D3(BJ) relaxations and vibrations, in the DFT code (6 atoms): 10 s on 4 vCPUs (AMD EPYC).", "single points in four functionals, with PBE0's charges and bond orders, in the DFT code (6 atoms): 17 s on 4 vCPUs (AMD EPYC).", "CCSD(T) in a triple-zeta basis, and MP2 in a quadruple-zeta one, in the DFT code (25 atoms): 36 s on one H100.", "CCSD(T) in a triple-zeta basis, and MP2 in a quadruple-zeta one, in the DFT code (19 atoms): 471 s on 16 vCPUs (AMD EPYC).", "CCSD(T) in a triple-zeta basis, and MP2 in a quadruple-zeta one, in the DFT code (6 atoms): 5 s on 4 vCPUs (AMD EPYC).", "search for the saddle point, with the learned potential OrbMol-v2 (25 atoms): 673 s on 4 vCPUs (AMD EPYC).", "PBE0-D3(BJ) saddle search and vibrations, in the DFT code (25 atoms): 937 s on 8 vCPUs (AMD EPYC).", "CCSD(T) in a triple-zeta basis, and MP2 in a quadruple-zeta one, in the DFT code (25 atoms): 31 s on one H200."]}